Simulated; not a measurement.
{"formula": "PbS", "space_group": "Fm-3m", "property": "point defect", "of": {"defect": "Tl on Pb's site"}, "method": {"name": "DD-RSH-CAM supercell at one k-point, with the atoms relaxed from where r²SCAN+rVV10 left them after a search in PBEsol, and corrected for its size, with r²SCAN+rVV10's changes of energy in a larger supercell of 128 atoms", "program": "VASP 6.6.1, with our DFT code for the band gap and the permittivities, and pydefect 0.10.1 for the correction", "known_error": "Four deep acceptors' levels were 0.4 to 1.2 eV deeper than measured; those tests had no larger supercell and no relaxation in the hybrid."}, "notes": ["Charges from +1 to −1 were calculated, in a supercell of 54 atoms whose images lie 12.6 Å apart. There, at one mean-value k-point, away from Γ, VASP relaxed eight defect structures with PBEsol, and then, with r²SCAN+rVV10, the best at each charge that the defect held. A relaxation stops, often at its first step in the second functional, once it is predicted to gain under 4 meV more in the first or 8 meV in the second, and that gain is counted. One that runs out of steps may have up to 50 meV left. The size correction (after Kumagai and Oba) uses a static permittivity of over 200.", "Spin–orbit coupling is left out, and could move a level in the 6p shell of Tl by half an eV or more, though hardly one in its 6s shell.", "Only the nearest neighbours are listed, so longer bonds may be left out.", "A shallow level's depth isn't the hybrid's own, since the model takes its mass and permittivity from the study in r²SCAN.", "The remaining notes are on the crystal's structure and ground state.", "The ground state's two gaps alone don't show whether spin–orbit coupling has inverted the bands.", "Without spin–orbit coupling, the gap in r²SCAN+rVV10 of a compound of Pb, Bi or Po can be far wider than the real one, as it is in PbTe and Bi₂Te₃.", "With spin–orbit coupling a gap in r²SCAN+rVV10 is usually too narrow, unless the bands are inverted, so it needn't be nearer the real one than the gap without."], "caution": "Some of these results are doubtful; see the notes after them.", "structure": {"cell": {"a": 5.941}, "sites": [["Pb", "4a", 0, 0, 0], ["S", "4b", 0.5, 0.5, 0.5]], "relaxed_in": "r²SCAN+rVV10", "starting_structure": "a measured one from the Crystallography Open Database"}, "values": {"host_band_gap_eV": 0.57, "stable_charges": [0, -1], "transition_levels": [{"charges": "0/-1", "above_valence_band_eV": 0.0, "below_conduction_band_eV": 0.57, "kind": "shallow acceptor"}]}, "ground_state": {"method": "r²SCAN+rVV10", "program": "our DFT code", "energy_above_hull_meV_per_atom": 0, "magnetic_order": "none"}, "notes_on_the_results": {"notes": ["VASP then relaxed the perfect cell and three of the defect's structures in DD-RSH-CAM, on the same lattice but without dispersion forces. The perfect cell's atoms hardly moved. The valence-band top is the perfect cell's highest level, moved by r²SCAN's step from its k-point to the true top, and the gap of 0.6 eV is DD-RSH-CAM's by our DFT code. These values leave out spin–orbit coupling, which narrows the ground state's gap by 0.48 eV. DD-RSH-CAM's share of exact exchange falls from 100% at short range to 7% at long range, which is the inverse of the crystal's electronic permittivity, and is half way between at 0.4 Å.", "With r²SCAN+rVV10, VASP also relaxed the states that are stable or nearly so in a larger supercell, of 128 atoms whose images lie 16.8 Å apart, and corrected them likewise. That changed their energies by −0.02 eV at −1. DD-RSH-CAM wasn't run in that cell, and its energies at those charges are given the same changes.", "As the Fermi level rises through the gap, the defect's charge goes from 0 to −1. (0/−1) is shallow: no deeper state of its hole was found, and a hydrogen-like model with a calculated band mass of 0.16 free-electron masses binds it by under 0.01 eV. No positive state was found to be stable in the gap.", "Counting from the valence-band top, the study from r²SCAN+rVV10's energies, in HSE06's gap of 0.8 eV, has (0/−1) shallow, under 0.01 eV from the valence-band top by a hydrogen-like model.", "At a charge of −1, it has 6 S at 3.10 Å, where Pb had 6 S at 2.97 Å.", "In DD-RSH-CAM some of the charge is in a band at a charge of 0, so that state is left out.", "The defect's own relaxation in DD-RSH-CAM gained 0.03 eV at +1 and 0.00 eV at −1.", "These further numbers aren't settled. A state at a charge of 0 isn't counted, since some of the charge is in a band. If it is counted, then by DD-RSH-CAM's own states, at +1, 0 and −1, (0/−1) lies 0.05 eV inside the valence band. The energy of so spread a hole depends on the cell. At its one k-point, the perfect crystal's highest filled level lies 0.35 eV below the valence-band top, and the hole gains up to 0.12 eV by exchange with itself."]}, "run_times": {"this_property": ["Our DFT code, r²SCAN DFPT permittivity and Born charges with their ground state (2 atoms, 9×9×9 k-mesh, 9×9×9 k-mesh for the density and further k-points of its own for the field's response): 19 s on 4 vCPUs (Intel Xeon 6975P-C).", "Our DFT code, RPA@r²SCAN dielectric matrix at one q-point with its ground state (2 atoms, 2×2×2 k-mesh, 471 empty bands, 150 eV screening cutoff): 3 s on 4 vCPUs (AMD EPYC).", "Our DFT code, DD-RSH-CAM single point (2 atoms, 7×7×7 k-mesh): 9 s on 16 vCPUs (AMD EPYC).", "Our DFT code, DD-RSH-CAM's screened stand-in single point with band energies (2 atoms, 7×7×7 k-mesh, bands at 1 k-point): 12 s on 16 vCPUs (AMD EPYC).", "Our DFT code, r²SCAN single point, 2 runs (2 atoms): 3 s (6×6×6 k-mesh) and 3 s (9×9×9 k-mesh) on 4 vCPUs.", "Our DFT code, r²SCAN single point with band energies, 3 runs (2 atoms): from 2 s (432 k-points, bands at 12 k-points) to 4 s (7×7×7 k-mesh, bands at 4 k-points) on 4 vCPUs (AMD EPYC), summing to 10 s.", "Our DFT code, HSE06 single point with band energies (2 atoms, 7×7×7 k-mesh, bands at 1 k-point): 10 s on 16 vCPUs (AMD EPYC).", "Our DFT code, r²SCAN DFPT Γ-point phonons, permittivity and Born charges with their ground state (2 atoms, 9×9×9 k-mesh, 9×9×9 k-mesh for the density and further k-points of its own for the field's response): 24 s on 4 vCPUs (AMD EPYC).", "Our DFT code, r²SCAN DFPT Γ-point phonons with their ground state (2 atoms, 14×14×14 k-mesh): 8 s on 16 vCPUs (AMD EPYC).", "pydefect, finite-size charge corrections, 11 runs: 1 to 2 s each on 4 vCPUs (AMD EPYC), summing to 19 s.", "Its runs, timed or not, include those on the perfect crystal, and the semilocal search for the defect's structures."]}}